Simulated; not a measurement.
{"material": "amorphous Co₈₇Zr₁₃", "nominal_atomic_percent": {"Co": 87.0, "Zr": 13.0}, "how_its_cells_were_made": "The learned potential PET-OMat-S 1.0 cooled 4 melts of about 100 atoms (starting temperature 1700 to 1900 K) at 13 to 15 K/ps, with its pressure corrected to DFT's, to 45% of their starting temperature, and then to 300 K in a few ps. VASP, in r²SCAN at one k-point, with collinear spin from a ferromagnetic start, then relaxed each glass's atoms and volume at 0 K. So fast a quench leaves more disorder than a real glass has, and the composition may really crystallise or unmix.", "cell": "Number 1 of 4. One cell's values scatter about the glass's.", "atoms_in_the_cell": {"Co": 86, "Zr": 13}, "structure": {"method": "A learned potential's quench, relaxed in r²SCAN by VASP.", "cubic_cell_side_angstrom": 10.695, "positions_angstrom": {"Co": [[2.03, 9.78, 9.08], [7.19, 7.47, 3.25], [7.07, 1.58, 0.48], [8.43, 5.31, 9.96], [4.69, 0.95, 1.35], [3.33, 6.39, 2.65], [6.94, 9.97, 3.91], [4.02, 4.2, 3.14], [3.43, 1.5, 6.05], [9.09, 7.96, 9.46], [8.61, 2.81, 2.56], [8.64, 8.72, 1.7], [10.11, 6.61, 7.6], [1.39, 1.36, 10.43], [1.58, 5.9, 0.56], [4.18, 6.9, 0.65], [0.13, 9.27, 2.73], [3.43, 2.57, 10.5], [0.09, 4.37, 6.16], [7.12, 2.1, 4.95], [7.95, 5.27, 3.48], [2.26, 10.61, 1.52], [4.5, 10.25, 3.28], [2.6, 8.69, 3.11], [2.57, 1.67, 8.34], [8.17, 6.25, 1.39], [4.15, 9.26, 1.11], [5.33, 5.86, 4.32], [4.46, 3.15, 7.89], [7.65, 6.59, 8.09], [0.24, 8.88, 7.89], [5.76, 5.62, 1.95], [8.86, 6.27, 5.57], [5.09, 7.98, 2.8], [2.05, 8.21, 0.76], [7.23, 0.81, 8.75], [5.75, 10.3, 10.22], [4.05, 5.41, 7.26], [3.14, 6.37, 9.44], [5.39, 7.11, 8.11], [4.17, 8.54, 9.58], [7.5, 10.49, 6.38], [2.54, 2.31, 2.04], [7.43, 4.03, 0.98], [7.29, 3.31, 8.86], [6.91, 9.01, 8.43], [10.27, 7.16, 0.75], [5.35, 1.88, 9.6], [4.62, 3.49, 5.42], [6.64, 1.35, 2.77], [0.01, 5.16, 9.65], [8.76, 8.42, 6.9], [5.29, 3.17, 1.4], [3.82, 7.57, 4.81], [6.49, 9.88, 1.68], [1.85, 10.45, 6.8], [9.07, 10.27, 8.38], [0.24, 2.92, 3.65], [6.34, 3.69, 3.52], [0.34, 0.74, 8.37], [10.22, 10.34, 6.18], [2.53, 4.2, 9.18], [6.13, 1.93, 7.04], [8.03, 10.06, 10.44], [10.45, 5.2, 3.97], [8.74, 0.38, 1.72], [9.09, 4.52, 7.8], [3.52, 9.72, 5.36], [2.37, 2.96, 4.46], [0.54, 3.19, 8.35], [1.48, 5.66, 7.62], [2.41, 3.58, 6.83], [0.87, 1.9, 6.18], [4.4, 1.93, 3.57], [1.64, 4.51, 2.55], [0.17, 1.39, 1.85], [1.14, 3.54, 0.39], [3.44, 4.6, 0.89], [9.55, 7.13, 3.18], [10.04, 4.75, 1.57], [3.51, 0.24, 10.21], [1.06, 6.88, 2.68], [5.44, 0.51, 5.19], [8.86, 3.65, 4.9], [8.77, 8.79, 4.6], [0.99, 7.4, 9.43]], "Zr": [[8.98, 2.03, 7.05], [6.69, 4.66, 6.41], [9.44, 2.41, 10.33], [1.7, 0.41, 4.07], [2.46, 5.46, 5.03], [6.19, 8.11, 5.8], [0.52, 8.0, 5.23], [2.87, 7.9, 7.27], [9.25, 0.74, 4.18], [6.56, 7.7, 0.07], [5.42, 4.82, 9.76], [10.66, 9.83, 0.05], [4.68, 10.51, 7.76]]}}, "density": {"method": "The volume that VASP's r²SCAN gave after the learned potential's quench.", "known_error": "Against 31 measured amorphous metals it was 3% high on average, and its root-mean-square error in a change was 9%.", "g_per_cm3": 8.49}}